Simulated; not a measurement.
{"formula": "TlH2SCl", "space_group": "Pmma", "property": "spin–orbit splittings at the band edges", "method": {"name": "r²SCAN with spin–orbit coupling", "program": "dft", "known_error": "In our tests on 11 semiconductors with no atom heavier than tellurium, r²SCAN's split-off energies were typically 5% under the measured ones (in Carrier and Wei, arXiv:cond-mat/0403409), while its gaps are usually too narrow, and its spin splittings have had only one test against measurement (Sakano et al., arXiv:1205.3005)."}, "notes": ["The bands, and so the gap, were made self-consistent with spin–orbit coupling, with no atom moved.", "The crystal has an inversion, which with time reversal keeps every level twofold, so no band's spins are split.", "The remaining notes are on the crystal's structure and ground state.", "Without spin–orbit coupling, the gap in r²SCAN+rVV10 of a halide of Tl or Pb is typically about 10% too narrow.", "With spin–orbit coupling a gap in r²SCAN+rVV10 is usually too narrow, so it needn't be nearer the real one than the gap without."], "caution": "The crystal's structure or ground state is in some doubt; see the notes after the results.", "structure": {"cell": {"a": 8.838, "b": 4.514, "c": 5.739}, "sites": [["Tl", "2a", 0, 0, 0], ["H", "4k", 0.25, 0.2166, 0.393], ["S", "2e", 0.25, 0, 0.5568], ["Cl", "2f", 0.25, 0.5, 0.0429]], "relaxed_in": "r²SCAN+rVV10", "starting_structure": "a calculated one, made by putting other elements into a structure from the Materials Project or the Crystallography Open Database and relaxing it with the learned potential PET-OMat"}, "values": {"r²SCAN_gap_without_the_coupling_eV": 3.22, "r²SCAN_gap_with_the_coupling_eV": 2.79, "valence_top_at": "Γ", "conduction_bottom_at": "Γ", "valence_spin_splitting_meV": 0, "valence_spin_splitting_coefficient_α_eV_Å": 0, "conduction_spin_splitting_meV": 0, "conduction_spin_splitting_coefficient_α_eV_Å": 0}, "ground_state": {"method": "r²SCAN+rVV10", "program": "dft", "energy_above_hull_meV_per_atom": 51, "magnetic_order": "none"}, "notes_on_the_results": {"notes": ["Without the coupling, neither edge is a threefold level that lies clear of the other bands, so no split-off energy is given.", "The remaining notes are on the crystal's structure and ground state.", "The crystal's relaxation moved far from the starting structure."]}, "run_times": {"this_property": ["r²SCAN single point, 2 runs (10 atoms): 7 s (48 k-points) and 20 s (180 k-points) on 4 vCPUs (Intel Xeon).", "r²SCAN single point with band energies, 2 runs (10 atoms, 48 k-points): 7 s (bands at 4 k-points) and 18 s (bands at 70 k-points) on 4 vCPUs (Intel Xeon).", "r²SCAN+SOC single point with band energies (10 atoms, 48 k-points, with a search for the band edges over many further k-points): 9 s on 16 vCPUs (Intel Xeon).", "Together these used 5.9 vCPU-minutes."]}}